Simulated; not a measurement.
{"formula": "Mg4TiN4", "space_group": "P-1", "property": "surface energy and band edges", "of": {"face": "(1 0 -1)", "termination": "Mg, with N at 0.26 Å, Mg at 0.37 Å, N at 0.50 Å, Mg at 0.76 Å and MgN at 1.03 Å beneath it as cut"}, "method": {"name": "r²SCAN on a slab, with HSE06 for the band edges that are marked so", "program": "dft", "known_error": "In our tests on ten faces, ionisation energies were on average 0.4 eV off in HSE06 and 0.8 in r²SCAN, and up to 1.1 and 1.7 too low (MgO), and seven faces' affinities 0.3 and 0.4 eV off on average, and up to 0.9 and 1.2; the surface energy is untested."}, "notes": ["The band edges are the crystal's own, and leave out the face's states in the gap.", "The cut breaks 19.9 Mg–N (2.10 to 2.36 Å) bonds per nm², for the two new faces together.", "The slab is bare and stoichiometric. A learned potential (PET-OMat) chose its cut and starting positions, from which r²SCAN relaxed it, with its middle held. A reconstruction may have been missed.", "The remaining notes are on the crystal's structure and ground state.", "The gap in r²SCAN is typically 20 to 30% too narrow, by our tests."], "values": {"surface_energy_J_per_m2": 1.44, "ionisation_energy_eV": 4.33, "electron_affinity_eV": 2.11, "ionisation_energy_hse06_eV": 4.77, "electron_affinity_hse06_eV": 1.99, "gap_at_face_eV": 1.88, "filled_surface_states_above_valence_top_eV": 0.12, "empty_surface_states_below_conduction_bottom_eV": 0.22, "tensile_surface_stress_averaged_over_directions_N_per_m": 0.3, "outer_atoms_move_out_from_slab_middle_A": {"Mg": -0.16}}, "structure": {"cell": {"a": 5.424, "b": 5.443, "c": 8.218, "alpha": 70.68, "beta": 83.59, "gamma": 68.87}, "sites": [["Mg", "2i", 0.2267, 0.3235, 0.2957], ["Mg", "2i", 0.2366, 0.5549, 0.9259], ["Mg", "2i", 0.242, 0.9793, 0.0867], ["Mg", "2i", 0.2548, 0.7401, 0.5028], ["Ti", "2i", 0.2222, 0.1072, 0.7301], ["N", "2i", 0.0063, 0.9148, 0.696], ["N", "2i", 0.01, 0.309, 0.8792], ["N", "2i", 0.3404, 0.3196, 0.5267], ["N", "2i", 0.4929, 0.8088, 0.8915]], "relaxed_in": "r²SCAN", "starting_structure": "a calculated one from the Materials Project", "slab": {"atoms": 90, "thickness_A": 21.3, "surface_cell": {"a": 5.44, "b": 9.26, "gamma": 94.8}}}, "ground_state": {"method": "r²SCAN", "program": "dft", "energy_above_hull_meV_per_atom": 34, "magnetic_order": "none"}, "run_times": {"this_property": ["The learned potential PET-OMat, first guess at the structure, which DFT may not use (18 atoms): 11 s on 4 vCPUs (AMD EPYC).", "The learned potential PET-OMat, screening and relaxations of candidate slabs, 3 runs (at most 128 atoms): from 1.8 min (1 face) to 7.7 min (18 faces) on 16 vCPUs (Intel Xeon), summing to 11 min.", "r²SCAN relaxation in a fixed cell, 7 runs (cell with vacuum): from 13 s (54 atoms, 6 k-points, 4 steps) to 5.6 min (198 atoms, 6 k-points, 8 steps) on 16 vCPUs, summing to 14 min.", "r²SCAN relaxation in a fixed cell (72 atoms, 6 k-points, cell with vacuum, 5 steps): 4 s on one H100 GPU.", "r²SCAN single point, 13 runs: from 10 s (18 atoms, 96 k-points) to 2.9 min (198 atoms, 8 k-points, cell with vacuum) on 16 vCPUs (AMD EPYC), summing to 11 min.", "r²SCAN single point (18 atoms, 72 k-points): 14 s on 4 vCPUs (AMD EPYC).", "r²SCAN single point, 2 runs (12 k-points, cell with vacuum): 3 s (72 atoms) and 4 s (90 atoms) on one H100 GPU.", "r²SCAN single point with band energies, 4 runs (cell with vacuum): from 87 s (90 atoms, 12 k-points, bands at 22 k-points) to 6.3 min (198 atoms, 8 k-points, bands at 17 k-points) on 16 vCPUs (AMD EPYC), summing to 14 min.", "r²SCAN single point with band energies, 2 runs (18 atoms, bands at 1 k-point): 8 s (32 k-points) and 13 s (60 k-points) on 4 vCPUs (AMD EPYC).", "HSE06 single point with band energies (18 atoms, 60 k-points, bands at 1 k-point): 33 s on 16 vCPUs (AMD EPYC).", "HSE06 single point, 2 runs (cell with vacuum): 18 min (54 atoms, 6 k-points) and 86 min (72 atoms, 4 k-points) on 16 vCPUs (AMD EPYC).", "HSE06 single point, 2 runs (126 atoms, cell with vacuum): 56 min (2 k-points) and 3.4 h (4 k-points) on 32 vCPUs (Intel Xeon).", "Together these used 181 vCPU-hours and 11 s of an H100.", "These runs were for 4 cuts of its faces together."]}}